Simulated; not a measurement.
{"material": "amorphous Zn₄₄In₃₅Si₂₁ oxide", "family": "amorphous oxide semiconductors", "design": {"base": "Zn", "second": "Si", "second_percent": 21, "third": "In", "third_percent": 35, "fourth": null, "fourth_percent": 0}, "nominal_atomic_percent": {"In": 14.68, "O": 58.07, "Si": 8.81, "Zn": 18.45}, "method": "One cell of this glass, which learned potentials quenched from the melt and DFT then relaxed. One cell's values scatter about the glass's. Springs kept the hot anions from pairing. So fast a quench leaves more disorder than a real glass has, and the composition may really crystallise or unmix. VASP then calculated the cells in r²SCAN+rVV10 at one k-point, without spin. A cell counts as relaxed if no force is over 0.15 eV/Å. A learned potential proposes how the ions follow a strain or a field, and directions in which it slides are pinned. That can leave one cell's modulus a fifth too high. The moduli are Voigt's averages, an upper bound. Neighbours are counted within 1.32 times the cation's usual distance to its three nearest anions, and their means are over the cations. The mean bond length averages each kind of bond's median. The formation energy is from the elements' crystals and molecules, whose runs had their own cutoff and k-meshes, with no correction. The electrons' responses are plain r²SCAN's. ε∞ is from our DFT code, by perturbation theory on a 3×3×3 mesh, with the cells as VASP had relaxed them. The ions' part of κ is VASP's, with Born charges from a finite field at one k-point. The spectrum is VASP's, of independent electrons on a 3×3×3 mesh, with the empty bands raised by HSE06's shift. Tauc's line is fitted where α is 30,000 to 200,000 per cm, and no gap is given where it ends well below the cells' lowest transitions. The index is at 633 nm, from our DFT code's ε∞, with that spectrum's dispersion.", "check_against_measurements": {"summary": "Against measurements on dense films and bulk glasses of oxides and oxynitrides, this method's mean error, and its root-mean-square error in a change, were: density 1% low and 5% (45 cases); Young's modulus 18% low and 21% (29 cases); index 1% high and 3% (34 cases); dielectric constant κ 3% low and 37% (76 cases); Tauc gap 13% low and 23% (31 cases, and 1 with no value). Over amorphous materials of all sorts, they were 1% high and 2% for 50 bond lengths, and 1% high and 13% for 53 coordination numbers. No formation energy or thermal conductivity was compared. Those cases had ε∞ from VASP's finite field at one k-point, so the index and κ with our DFT code's ε∞ haven't been compared with measurements.", "properties": {"density": {"bar": "met", "least_change_taken_as_resolved": "12%"}, "Young's modulus": {"bar": "missed, with an error in a change of 21% (23% among films), against a bar of 11% and 64% for predicting no change", "least_change_taken_as_resolved": "26%"}, "refractive index": {"bar": "missed, with an error in a change of 4.1% among films, against a bar of 3.5% and 19% for predicting no change", "least_change_taken_as_resolved": "7%"}, "dielectric constant κ": {"bar": "missed, with an error in a change of 37% (45% among films), against a bar of 15% and 90% for predicting no change", "least_change_taken_as_resolved": "57%"}, "mean bond length": {"bar": "missed, with an error in a change of 2.7% among films, against a bar of 2% and 22% for predicting no change", "least_change_taken_as_resolved": "4%"}, "mean coordination number": {"bar": "missed, with an error in a change of 13% (15% among films), against a bar of 10% and 69% for predicting no change", "least_change_taken_as_resolved": "17%"}}}, "atoms_in_the_cell": {"In": 14, "O": 57, "Si": 9, "Zn": 18}, "density_g_per_cm3": 5.401, "youngs_modulus_gpa": 97.862, "mean_coordination": 4.683, "mean_bond_length_angstrom": 1.985, "formation_energy_ev_per_atom": -2.037, "static_dielectric_constant": 11.824, "refractive_index": 1.962, "bulk_modulus_gpa": 105.215, "shear_modulus_gpa": 36.381, "electronic_dielectric_constant": 3.709, "hse06_gap_between_levels_at_gamma_ev": 2.936, "failures": [], "structure_from_the_learned_potential": {"cubic_cell_side_angstrom": 10.702, "positions_angstrom": {"In": [[8.933, 7.053, 9.981], [0.603, 7.394, 1.638], [4.147, 10.182, 5.805], [3.091, 0.834, 8.637], [5.435, 2.803, 6.487], [6.318, 4.129, 10.435], [4.874, 0.95, 1.222], [6.213, 8.704, 10.422], [9.599, 9.969, 4.617], [2.7, 2.355, 4.038], [0.933, 8.78, 7.89], [9.061, 2.423, 8.787], [2.932, 9.242, 0.254], [4.734, 8.32, 3.161]], "O": [[8.449, 8.236, 5.169], [7.634, 0.795, 8.027], [2.387, 10.433, 7.064], [9.501, 2.848, 1.518], [0.967, 10.461, 4.312], [10.523, 6.535, 5.449], [0.89, 2.461, 3.095], [6.207, 1.858, 2.563], [1.503, 5.701, 2.486], [6.274, 3.987, 8.041], [7.248, 2.359, 9.943], [9.718, 0.558, 9.527], [8.599, 3.249, 4.144], [1.248, 10.012, 9.636], [3.118, 0.609, 2.853], [5.529, 6.363, 7.143], [8.416, 10.664, 3.017], [2.449, 5.059, 10.025], [9.9, 5.953, 0.824], [7.445, 7.796, 1.196], [7.83, 8.561, 9.085], [1.236, 4.83, 7.136], [3.688, 4.059, 6.556], [8.019, 5.706, 6.825], [7.13, 1.74, 5.634], [4.024, 6.47, 2.081], [9.714, 1.157, 5.386], [5.921, 4.192, 4.849], [7.061, 5.907, 9.435], [10.239, 9.84, 6.856], [1.173, 2.987, 0.464], [5.328, 9.062, 7.03], [8.598, 5.958, 3.659], [4.819, 9.409, 1.399], [5.924, 6.957, 4.198], [4.682, 3.027, 0.396], [1.809, 7.518, 10.625], [2.42, 7.397, 7.397], [3.102, 6.141, 4.562], [1.839, 9.109, 2.083], [5.105, 1.466, 8.236], [3.618, 4.016, 3.069], [10.489, 7.008, 8.519], [9.969, 9.045, 0.425], [3.307, 0.564, 10.619], [5.794, 9.706, 4.406], [6.124, 0.095, 10.273], [1.697, 2.461, 5.923], [0.268, 0.644, 1.177], [4.365, 1.483, 5.181], [9.772, 4.298, 9.191], [4.397, 7.858, 9.85], [6.921, 4.704, 1.72], [10.038, 8.11, 3.229], [9.101, 3.209, 6.802], [2.292, 2.716, 8.465], [3.126, 9.068, 4.311]], "Si": [[8.651, 2.338, 5.509], [6.746, 5.526, 7.831], [6.482, 1.143, 9.09], [10.644, 10.449, 10.567], [0.349, 2.232, 1.629], [2.236, 3.533, 7.04], [9.443, 7.138, 4.44], [2.193, 10.043, 3.355], [2.995, 5.552, 3.032]], "Zn": [[2.935, 3.241, 10.405], [9.897, 5.18, 7.364], [4.308, 7.694, 7.9], [7.717, 4.841, 5.05], [8.249, 1.849, 2.6], [5.623, 3.727, 2.932], [8.744, 9.94, 8.126], [0.82, 0.724, 6.116], [0.378, 4.623, 10.57], [6.906, 6.498, 2.559], [8.993, 4.645, 2.123], [3.43, 6.409, 0.222], [6.24, 0.807, 4.193], [1.578, 6.178, 8.776], [6.541, 8.281, 5.67], [1.681, 6.343, 5.817], [4.757, 5.633, 5.452], [8.618, 9.179, 1.878]]}}, "structure_relaxed_by_dft": {"cubic_cell_side_angstrom": 10.668, "positions_angstrom": {"In": [[8.906, 7.018, 9.946], [0.586, 7.373, 1.63], [4.145, 10.159, 5.793], [3.078, 0.818, 8.607], [5.428, 2.781, 6.459], [6.303, 4.123, 10.415], [4.848, 0.936, 1.228], [6.192, 8.672, 10.386], [9.571, 9.953, 4.602], [2.688, 2.334, 4.029], [0.917, 8.761, 7.84], [9.04, 2.434, 8.756], [2.926, 9.193, 0.24], [4.723, 8.281, 3.16]], "O": [[8.414, 8.227, 5.17], [7.61, 0.812, 7.991], [2.377, 10.382, 7.038], [9.471, 2.829, 1.487], [0.972, 10.429, 4.299], [10.49, 6.527, 5.441], [0.882, 2.459, 3.091], [6.187, 1.835, 2.548], [1.489, 5.667, 2.455], [6.264, 3.978, 8.008], [7.236, 2.36, 9.921], [9.687, 0.563, 9.497], [8.569, 3.27, 4.101], [1.245, 9.971, 9.6], [3.118, 0.597, 2.835], [5.509, 6.362, 7.108], [8.338, 10.635, 3.024], [2.456, 5.022, 9.976], [9.86, 5.932, 0.833], [7.423, 7.763, 1.186], [7.802, 8.528, 9.049], [1.23, 4.825, 7.126], [3.683, 4.049, 6.562], [7.994, 5.722, 6.808], [7.125, 1.732, 5.598], [4.024, 6.436, 2.071], [9.709, 1.188, 5.324], [5.897, 4.168, 4.837], [7.02, 5.903, 9.416], [10.193, 9.836, 6.818], [1.175, 2.957, 0.454], [5.322, 9.065, 7.048], [8.572, 5.956, 3.653], [4.812, 9.365, 1.397], [5.909, 6.915, 4.192], [4.678, 3.012, 0.404], [1.793, 7.47, 10.582], [2.404, 7.381, 7.363], [3.086, 6.119, 4.536], [1.847, 9.058, 2.072], [5.081, 1.469, 8.217], [3.6, 3.987, 3.053], [10.452, 7.006, 8.482], [9.93, 9.004, 0.424], [3.286, 0.558, 10.592], [5.775, 9.649, 4.411], [6.113, 0.096, 10.251], [1.683, 2.466, 5.905], [0.271, 0.621, 1.189], [4.343, 1.481, 5.166], [9.736, 4.313, 9.171], [4.376, 7.825, 9.821], [6.911, 4.677, 1.723], [10.003, 8.111, 3.228], [9.076, 3.224, 6.77], [2.26, 2.689, 8.448], [3.117, 9.025, 4.311]], "Si": [[8.637, 2.357, 5.466], [6.721, 5.524, 7.811], [6.462, 1.148, 9.068], [10.61, 10.408, 10.532], [0.348, 2.213, 1.623], [2.225, 3.527, 7.033], [9.407, 7.135, 4.436], [2.193, 9.997, 3.344], [2.982, 5.519, 3.009]], "Zn": [[2.934, 3.208, 10.381], [9.87, 5.184, 7.333], [4.276, 7.682, 7.869], [7.677, 4.855, 5.04], [8.205, 1.852, 2.552], [5.608, 3.701, 2.928], [8.699, 9.911, 8.095], [0.813, 0.736, 6.112], [0.393, 4.612, 10.546], [6.887, 6.473, 2.546], [8.981, 4.622, 2.144], [3.429, 6.363, 0.219], [6.295, 0.751, 4.159], [1.578, 6.176, 8.762], [6.521, 8.23, 5.695], [1.676, 6.321, 5.794], [4.729, 5.603, 5.437], [8.575, 9.16, 1.872]]}}, "run_times": ["r²SCAN response to a field in our DFT code, 4 runs (98 to 102 atoms): 25 to 27 s each on one H100."]}